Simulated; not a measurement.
{"formula": "Sr3Pd4Sn2As2", "space_group": "P-3m1", "property": "Mössbauer parameters", "of": {"nucleus": "119Sn"}, "method": {"name": "r²SCAN", "program": "dft", "known_error": "In our tests its isomer shifts missed 27 measured ones by 0.12 mm/s on average, and its splittings were typically a quarter off, and too large for tin(II)."}, "notes": ["The parameters are for atoms at rest. Velocities are for the γ ray of 23.87 keV. The splitting has the sign of eQVzz, for the excited level's tabulated quadrupole moment Q of −132 mb (Stone, IAEA, INDC(NDS)-0833, 2021).", "The isomer shift is against CaSnO₃ or SnO₂, from the density at the nucleus by a straight line that is fitted to the measured shifts of 27 sites. How well it ranks similar crystals hasn't been tested.", "Spin–orbit coupling is left out, which can move the gradients at and beside Sn. In our tests it moved some heavy elements' by next to nothing, and Bi's in Bi₂Se₃ by over half."], "structure": {"cell": {"a": 4.437, "c": 15.744}, "sites": [["Sr", "1a", 0, 0, 0], ["Sr", "2c", 0, 0, 0.2633], ["Pd", "2d", "1/3", "2/3", 0.1335], ["Pd", "2d", "1/3", "2/3", 0.6015], ["Sn", "2d", "1/3", "2/3", 0.4322], ["As", "2d", "1/3", "2/3", 0.8599]], "relaxed_in": "r²SCAN", "starting_structure": "a calculated one from the Alexandria database"}, "values": {"sites": {"Sn": {"isomer_shift_mm_per_s": 1.95, "quadrupole_splitting_mm_per_s": -0.21, "Vzz_1e21_V_per_m2": 2.56, "asymmetry": 0, "Vzz_axis": "along c (towards a neighbouring Pd)"}}}, "ground_state": {"method": "r²SCAN", "program": "dft", "energy_above_hull_meV_per_atom": 95, "magnetic_order": "none"}, "notes_on_the_results": {"notes": ["By Löwdin's projections, Sn's valence shell holds 1.42 s and 2.60 p electrons, of which the p orbital along the axis of Vzz holds 0.88 electrons, and the two across it 0.86 each on average. These counts move charge from anions to cations, so they compare only between sites with like neighbours, and to about 0.03 electron. In our tests an imbalance of under 0.2 electron followed the gradient poorly. In a few test crystals an s electron was worth about +3.6 mm/s of shift, and a p electron −0.4."]}, "run_times": {"this_property": ["r²SCAN single point with electric field gradients (11 atoms, 784 k-points): 23 s on 16 vCPUs (Intel Xeon).", "r²SCAN single point with electric field gradients (11 atoms, 450 k-points): 40 s on 4 vCPUs (Intel Xeon).", "r²SCAN single point (11 atoms, 450 k-points): 55 s on 4 vCPUs (Intel Xeon).", "Together these used 12 vCPU-minutes."]}}